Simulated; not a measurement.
{"formula": "Sr2NiPt4Si3", "space_group": "P-4m2", "property": "band gap", "method": {"name": "HSE06, without phonons or spin–orbit coupling", "program": "dft", "known_error": "In our tests HSE06 closed several narrow gaps, of up to 0.3 eV, and an optical one of 0.75 eV. A zero can also be false where the real crystal has a lower symmetry."}, "notes": ["The remaining notes are on the crystal's structure and ground state.", "r²SCAN can give a metal moments that are too large, or that the real one lacks, and can choose the wrong order."], "caution": "The crystal's structure or ground state is in some doubt; see the notes after the results.", "structure": {"cell": {"a": 4.293, "c": 9.868}, "sites": [["Sr", "2g", 0, 0.5, 0.2428], ["Ni", "1a", 0, 0, 0], ["Pt", "1c", 0.5, 0.5, 0.5], ["Pt", "1d", 0, 0, 0.5], ["Pt", "2g", 0, 0.5, 0.8712], ["Si", "1b", 0.5, 0.5, 0], ["Si", "2g", 0, 0.5, 0.6261]], "relaxed_in": "r²SCAN", "starting_structure": "a calculated one from the Alexandria database"}, "values": {"band_gap_eV": 0.0}, "ground_state": {"method": "r²SCAN", "program": "dft", "energy_above_hull_meV_per_atom": 103, "band_gap_eV": 0.0, "band_gap_with_spin_orbit_eV": 0.0, "magnetic_order": "antiferromagnetic"}, "notes_on_the_results": {"notes": ["The remaining notes are on the crystal's structure and ground state.", "In its magnetic order, a distortion shifts atoms by up to 0.03 Å, which is averaged out in the structure that is given."]}, "run_times": {"this_property": ["HSE06 single point with band energies (20 atoms, 56 k-points, bands at 13 k-points, spin-polarised): 3.2 min on 32 vCPUs (AMD EPYC).", "HSE06 single point (20 atoms, 56 k-points, spin-polarised): 27 min on 16 vCPUs (AMD EPYC).", "Together these used 8.9 vCPU-hours."]}}